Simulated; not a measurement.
{"formula": "AgBiW2O8", "space_group": "I-4", "property": "surface energy and band edges", "of": {"face": "(1 1 2)", "terminations": ["O, with 2 O at 1.01 Å beneath it as cut", "O, with O at 0.93 Å beneath it as cut"]}, "method": {"name": "r²SCAN on a slab, with HSE06 for the band edges that are marked so", "program": "dft", "known_error": "In our tests on ten faces, ionisation energies were on average 0.4 eV off in HSE06 and 0.8 in r²SCAN, and up to 1.1 and 1.7 too low (MgO), and seven faces' affinities 0.3 and 0.4 eV off on average, and up to 0.9 and 1.2; the surface energy is untested."}, "notes": ["The band edges are the crystal's own, and leave out the face's states in the gap, which either side may hold.", "The cut isn't flat, but goes round some atoms.", "The cut breaks 7.8 Ag–O (2.52 to 2.55 Å) and 7.8 Bi–O (2.45 to 2.48 Å) bonds per nm², for the two new faces together.", "The slab's two sides differ, so its energy and stress are their means, and any pair of numbers is in the order of the terminations.", "The slab is bare and stoichiometric. A learned potential (PET-OMat) chose its cut and starting positions, from which r²SCAN relaxed it, with its middle held. A reconstruction may have been missed.", "The remaining notes are on the crystal's structure and ground state.", "r²SCAN puts Cu's and Ag's filled d levels too high, so such a compound's gap is typically 0.8 to 1.5 eV too narrow, and can close.", "With spin–orbit coupling a gap in r²SCAN is usually too narrow, so it needn't be nearer the real one than the gap without."], "values": {"mean_surface_energy_J_per_m2": 0.42, "ionisation_energy_eV": [6.97, 7.0], "electron_affinity_eV": [4.22, 4.24], "ionisation_energy_hse06_eV": [7.86, 7.89], "electron_affinity_hse06_eV": [3.98, 4.01], "empty_surface_states_below_conduction_bottom_eV": 0.15, "mean_tensile_surface_stress_averaged_over_directions_N_per_m": 0.4, "outer_atoms_move_out_from_slab_middle_A": [{"O": -0.14}, {"O": -0.12}]}, "structure": {"cell": {"a": 5.311, "c": 11.467}, "sites": [["Ag", "2a", 0, 0, 0], ["Bi", "2c", 0, 0.5, 0.25], ["W", "2b", 0, 0, 0.5], ["W", "2d", 0, 0.5, 0.75], ["O", "8g", 0.1457, 0.237, 0.4116], ["O", "8g", 0.1592, 0.7371, 0.8331]], "relaxed_in": "r²SCAN", "starting_structure": "a calculated one from the Open Quantum Materials Database", "slab": {"atoms": 72, "thickness_A": 18.9, "surface_cell": {"a": 6.85, "b": 7.51, "gamma": 90.0}}}, "ground_state": {"method": "r²SCAN", "program": "dft", "energy_above_hull_meV_per_atom": 11, "magnetic_order": "none"}, "notes_on_the_results": {"notes": ["The values leave out spin–orbit coupling, which takes the crystal's gap from 2.76 to 2.13 eV, and can move both band edges.", "The remaining notes are on the crystal's structure and ground state.", "The crystal lies 11 meV per atom above another structure of this formula, one from the Materials Project in space group C2/m."]}, "run_times": {"this_property": ["The learned potential PET-OMat, first guess at the structure, which DFT may not use (12 atoms): 11 s on 4 vCPUs (AMD EPYC).", "The learned potential PET-OMat, screening and relaxations of candidate slabs, 5 runs (at most 128 atoms): from 65 s (1 face) to 11 min (12 faces) on 16 vCPUs, summing to 21 min.", "r²SCAN single point, 20 runs: from 15 s (48 atoms, 4 k-points, cell with vacuum) to 11 min (96 atoms, 48 k-points, cell with vacuum) on 16 vCPUs, summing to 51 min.", "r²SCAN single point, 5 runs (12 atoms): from 12 s (63 k-points) to 20 s (80 k-points) on 4 vCPUs (Intel Xeon), summing to 83 s.", "r²SCAN relaxation in a fixed cell, 2 runs (9 k-points, cell with vacuum): 45 s (48 atoms, 8 steps) and 2.0 min (72 atoms, 9 steps) on 16 vCPUs (Intel Xeon).", "r²SCAN single point with band energies (72 atoms, 9 k-points, bands at 20 k-points, cell with vacuum): 2.2 min on 16 vCPUs (Intel Xeon).", "r²SCAN single point with band energies, 2 runs (12 atoms, bands at 1 k-point): 10 s (75 k-points) and 10 s (4×4×4 k-mesh) on 4 vCPUs (Intel Xeon).", "HSE06 single point with band energies (12 atoms, 75 k-points, bands at 5 k-points): 32 s on 16 vCPUs (Intel Xeon).", "HSE06 single point (48 atoms, 4 k-points, cell with vacuum): 1.8 min on 16 vCPUs (Intel Xeon).", "Together these used 21 vCPU-hours.", "These runs were for 7 cuts of its faces together."]}}